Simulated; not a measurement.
{"material": "amorphous Ga₀.₇Y₀.₃O₁.₅ on GaAs", "family": "amorphous insulators on silicon, germanium and other cubic channels", "design": {"channel": "GaAs", "host": "Ga", "guest": "Y", "share": 0.3, "nitrogen": 0}, "what": "one cell of amorphous Ga₀.₇Y₀.₃O₁.₅", "formula": "Ga32Y14O69", "method": "Quenched from the melt with the learned potential PET-MAD, which also gave the vibrations, and relaxed with its cell in r²SCAN (our DFT code). The gap with vibrations is from one snapshot, so its difference from the gap at rest is noisy. A gap is at Γ. It passes over one filled level for every 20 anions, and up to as many empty ones that are spread over fewer than ten atoms. The optical permittivity is from r²SCAN in VASP.", "check_against_measurements": {"summary": "This method failed its check, against internal photoemission from one group on 12 channels and photoemission from seven groups on silicon. Between channels, a change in the insulator's conduction edge over the channel's valence edge was 0.68 eV off (root mean square), where 0.5 was allowed and predicting no change gives 0.70. A change of insulator was 0.69 eV off for electrons, against 0.64, and 0.87 for holes, against 0.92. Without silica, both were about twice as far off as predicting no change. Against internal photoemission, the conduction edges of insulators other than silica lay 0.5 eV too low on silicon, on average, and 0.5 eV too high on germanium. Barriers for holes were 0.7 eV too high on average, and Al₂O₃'s and HfO₂'s on silicon 0.9 to 2.3 eV too high. Nine of the alloy channels weren't compared, SiGe among them. The channel's gap, which the barrier for electrons subtracts, is unchecked, as are the density, the permittivity and the bonds.", "properties": {}}, "caveats": ["By our own rule, a cell is partly crystallised if its cations' strongest Bragg peak is over half a perfect crystal's. Glassy ones have 0.15 to 0.4 of it, and some lie between.", "The hybrid's gaps of these glasses can miss those of real films by about 2 eV either way. Silica's is 9.9 eV against a measured 8.9 (Afanas'ev and Stesmans, 2000)."], "quench_ps": 13.8, "partly_crystallised": false, "density_g_cm3": 4.943, "optical_permittivity_zz": 3.438, "gap_ev": {"r2scan": 3.078, "hse06": 4.183, "dielectric_dependent_pbe0": 5.323, "dielectric_dependent_pbe0_with_vibrations": 5.099}, "cations": {"Ga": {"anions_around": 4.312, "median_bond_angstrom": 1.873}, "Y": {"anions_around": 6.714, "median_bond_angstrom": 2.334}}, "largest_force_left_ev_angstrom": 0.037, "structure_from_learned_potential": {"lattice_angstrom": [[11.619, 0.0, 0.0], [0.0, 11.619, 0.0], [0.0, 0.0, 11.619]], "sites_fractional": [["Ga", 0.6522, 0.6598, 0.1657], ["O", 0.7361, 0.5278, 0.2669], ["O", 0.8153, 0.2959, 0.7729], ["O", 0.1583, 0.4693, 0.3143], ["O", 0.6038, 0.8581, 0.6931], ["O", 0.2668, 0.8662, 0.002], ["Ga", 0.3128, 0.6905, 0.4518], ["Ga", 0.6824, 0.5894, 0.4065], ["O", 0.0877, 0.4581, 0.0319], ["Y", 0.3064, 0.3086, 0.1059], ["O", 0.6857, 0.266, 0.2956], ["O", 0.2195, 0.246, 0.9452], ["Y", 0.4574, 0.4427, 0.5938], ["Y", 0.9594, 0.9674, 0.3821], ["Y", 0.4999, 0.8676, 0.2846], ["O", 0.8607, 0.9519, 0.8943], ["O", 0.8597, 0.1055, 0.3072], ["Y", 0.6848, 0.0737, 0.3844], ["O", 0.5769, 0.3575, 0.7162], ["O", 0.1053, 0.9602, 0.5211], ["Ga", 0.7164, 0.8304, 0.4278], ["Ga", 0.0761, 0.2882, 0.0171], ["O", 0.1125, 0.92, 0.8018], ["O", 0.3556, 0.7044, 0.2945], ["Ga", 0.6121, 0.7321, 0.7937], ["Ga", 0.3182, 0.1522, 0.6316], ["O", 0.3311, 0.3071, 0.6577], ["O", 0.2918, 0.0972, 0.1176], ["O", 0.9256, 0.341, 0.3005], ["O", 0.6094, 0.7015, 0.3226], ["O", 0.8023, 0.9539, 0.5022], ["O", 0.15, 0.3905, 0.786], ["O", 0.6425, 0.8375, 0.9182], ["O", 0.7126, 0.2164, 0.535], ["Ga", 0.6916, 0.2499, 0.6893], ["Ga", 0.5023, 0.0798, 0.7886], ["O", 0.6512, 0.3289, 0.9621], ["O", 0.3039, 0.5025, 0.1467], ["O", 0.5705, 0.9136, 0.4649], ["Ga", 0.8353, 0.2331, 0.217], ["Ga", 0.4044, 0.2021, 0.3838], ["O", 0.3726, 0.7842, 0.5582], ["Y", 0.096, 0.2935, 0.3643], ["O", 0.8953, 0.8114, 0.7136], ["O", 0.9466, 0.0802, 0.6835], ["O", 0.3015, 0.2951, 0.3071], ["Ga", 0.6467, 0.3261, 0.4397], ["Ga", 0.9108, 0.0448, 0.0206], ["O", 0.1559, 0.698, 0.1442], ["O", 0.2208, 0.6186, 0.9059], ["Ga", 0.2147, 0.8022, 0.2621], ["Ga", 0.978, 0.8477, 0.8415], ["Ga", 0.1412, 0.0692, 0.1743], ["Y", 0.7814, 0.9672, 0.6948], ["O", 0.0125, 0.5614, 0.7577], ["Ga", 0.8079, 0.2957, 0.9478], ["O", 0.4312, 0.2141, 0.8462], ["O", 0.3061, 0.9212, 0.3264], ["Ga", 0.4349, 0.5978, 0.1845], ["Ga", 0.761, 0.8557, 0.0116], ["Ga", 0.4513, 0.0982, 0.1522], ["O", 0.1608, 0.7274, 0.3986], ["Ga", 0.8767, 0.4701, 0.2222], ["O", 0.8222, 0.1688, 0.0611], ["O", 0.5007, 0.7406, 0.1348], ["O", 0.3948, 0.4286, 0.897], ["O", 0.4353, 0.0428, 0.6446], ["O", 0.4789, 0.2493, 0.117], ["O", 0.0171, 0.7575, 0.9646], ["O", 0.074, 0.3284, 0.5543], ["O", 0.191, 0.1206, 0.7235], ["O", 0.1123, 0.0988, 0.3326], ["O", 0.641, 0.4716, 0.4995], ["O", 0.6543, 0.1062, 0.7566], ["O", 0.9662, 0.2797, 0.9128], ["O", 0.7788, 0.7162, 0.0926], ["Ga", 0.3219, 0.4562, 0.3301], ["O", 0.9983, 0.5807, 0.5228], ["Y", 0.1473, 0.4922, 0.6132], ["Y", 0.4585, 0.845, 0.9825], ["Y", 0.8609, 0.636, 0.6604], ["O", 0.5662, 0.5455, 0.0922], ["O", 0.3147, 0.5293, 0.4759], ["Y", 0.2338, 0.0384, 0.9165], ["Y", 0.9574, 0.77, 0.1563], ["O", 0.327, 0.5412, 0.6927], ["O", 0.4907, 0.2977, 0.4701], ["O", 0.4126, 0.9901, 0.876], ["O", 0.7593, 0.6943, 0.4988], ["O", 0.4751, 0.4775, 0.2906], ["O", 0.2934, 0.1336, 0.4775], ["O", 0.9841, 0.5852, 0.2345], ["O", 0.8594, 0.9273, 0.1128], ["Ga", 0.0978, 0.5138, 0.8788], ["Ga", 0.2935, 0.3192, 0.8167], ["O", 0.8162, 0.3784, 0.1053], ["O", 0.1172, 0.2505, 0.1623], ["Y", 0.6158, 0.3805, 0.1501], ["O", 0.0667, 0.0662, 0.0281], ["Ga", 0.1413, 0.5372, 0.1694], ["O", 0.9288, 0.7846, 0.3455], ["Ga", 0.5304, 0.3397, 0.8665], ["Ga", 0.0148, 0.6597, 0.3929], ["Ga", 0.0861, 0.0059, 0.6709], ["Ga", 0.3631, 0.5807, 0.8376], ["O", 0.7068, 0.62, 0.7562], ["O", 0.5165, 0.9652, 0.1171], ["O", 0.4913, 0.0938, 0.3113], ["O", 0.6957, 0.9117, 0.2917], ["Ga", 0.1743, 0.7461, 0.9884], ["Y", 0.9976, 0.2598, 0.7193], ["O", 0.0938, 0.9095, 0.2178], ["Ga", 0.217, 0.0085, 0.4194], ["Ga", 0.4832, 0.8894, 0.5933], ["O", 0.4659, 0.6958, 0.8542]]}, "structure_after_r2scan": {"lattice_angstrom": [[11.471, 0.051, 0.06], [0.051, 11.682, -0.35], [0.06, -0.35, 11.492]], "sites_fractional": [["Ga", 0.6413, 0.6402, 0.1686], ["O", 0.7308, 0.5174, 0.2595], ["O", 0.8245, 0.292, 0.766], ["O", 0.1637, 0.4678, 0.2961], ["O", 0.6058, 0.8614, 0.7029], ["O", 0.2662, 0.8696, 0.9901], ["Ga", 0.3047, 0.6849, 0.4462], ["Ga", 0.6801, 0.5827, 0.4048], ["O", 0.0636, 0.4606, 0.032], ["Y", 0.3117, 0.3057, 0.1262], ["O", 0.6871, 0.2639, 0.2908], ["O", 0.2273, 0.2551, 0.9538], ["Y", 0.4587, 0.4477, 0.6058], ["Y", 0.9761, 0.9866, 0.4175], ["Y", 0.4935, 0.8441, 0.3163], ["O", 0.8824, 0.9953, 0.8657], ["O", 0.8689, 0.1032, 0.3243], ["Y", 0.6776, 0.0638, 0.3865], ["O", 0.5839, 0.3587, 0.7122], ["O", 0.1418, 0.9492, 0.5208], ["Ga", 0.7704, 0.8175, 0.4076], ["Ga", 0.0774, 0.2928, 0.0194], ["O", 0.1207, 0.9204, 0.7968], ["O", 0.3389, 0.6841, 0.2861], ["Ga", 0.6183, 0.7405, 0.8067], ["Ga", 0.3336, 0.154, 0.6519], ["O", 0.328, 0.3132, 0.657], ["O", 0.2946, 0.0914, 0.1238], ["O", 0.9214, 0.3488, 0.2805], ["O", 0.5868, 0.6769, 0.3272], ["O", 0.8005, 0.9507, 0.5003], ["O", 0.1434, 0.3908, 0.79], ["O", 0.6468, 0.8372, 0.9389], ["O", 0.7106, 0.2128, 0.5286], ["Ga", 0.6951, 0.2459, 0.6869], ["Ga", 0.5097, 0.0752, 0.8148], ["O", 0.6503, 0.3027, 0.9493], ["O", 0.2905, 0.5039, 0.1], ["O", 0.5547, 0.9557, 0.474], ["Ga", 0.838, 0.2201, 0.2328], ["Ga", 0.4096, 0.201, 0.3866], ["O", 0.4052, 0.786, 0.5123], ["Y", 0.0883, 0.3002, 0.3594], ["O", 0.8926, 0.8094, 0.713], ["O", 0.9632, 0.0719, 0.6335], ["O", 0.2917, 0.2885, 0.3282], ["Ga", 0.6501, 0.3254, 0.4393], ["Ga", 0.9066, 0.0524, 0.0152], ["O", 0.1445, 0.7056, 0.1373], ["O", 0.2081, 0.6214, 0.9037], ["Ga", 0.2058, 0.8001, 0.2631], ["Ga", 0.9761, 0.8644, 0.8391], ["Ga", 0.1417, 0.0652, 0.1812], ["Y", 0.7831, 0.9668, 0.6945], ["O", 0.003, 0.5592, 0.7593], ["Ga", 0.8155, 0.3003, 0.9405], ["O", 0.4266, 0.2151, 0.8251], ["O", 0.3095, 0.9155, 0.3099], ["Ga", 0.4178, 0.5841, 0.1627], ["Ga", 0.6987, 0.8744, 0.0937], ["Ga", 0.4631, 0.0841, 0.1324], ["O", 0.1534, 0.7309, 0.4005], ["Ga", 0.8766, 0.4733, 0.1979], ["O", 0.8256, 0.1821, 0.0739], ["O", 0.4896, 0.7307, 0.1353], ["O", 0.3999, 0.4358, 0.882], ["O", 0.4124, 0.0171, 0.6924], ["O", 0.4826, 0.2362, 0.1027], ["O", 0.0083, 0.7759, 0.9616], ["O", 0.07, 0.3314, 0.5516], ["O", 0.1901, 0.1307, 0.7307], ["O", 0.1276, 0.1073, 0.3464], ["O", 0.6456, 0.4727, 0.502], ["O", 0.652, 0.1066, 0.7503], ["O", 0.9728, 0.2533, 0.9114], ["O", 0.7612, 0.7265, 0.123], ["Ga", 0.3186, 0.4483, 0.3432], ["O", 0.0026, 0.5824, 0.5197], ["Y", 0.143, 0.4941, 0.6202], ["Y", 0.4564, 0.84, 0.9931], ["Y", 0.8582, 0.6325, 0.6597], ["O", 0.5604, 0.5304, 0.0811], ["O", 0.3129, 0.5303, 0.482], ["Y", 0.2363, 0.0441, 0.9238], ["Y", 0.9444, 0.7864, 0.1512], ["O", 0.3193, 0.5531, 0.6935], ["O", 0.4905, 0.3121, 0.4643], ["O", 0.4401, 0.0228, 0.9437], ["O", 0.7715, 0.6867, 0.4868], ["O", 0.4477, 0.4495, 0.2522], ["O", 0.3326, 0.1163, 0.4938], ["O", 0.9783, 0.5936, 0.2339], ["O", 0.8451, 0.9385, 0.1014], ["Ga", 0.0844, 0.5155, 0.8831], ["Ga", 0.2889, 0.3255, 0.8212], ["O", 0.8112, 0.4135, 0.0643], ["O", 0.1164, 0.2476, 0.1632], ["Y", 0.62, 0.3672, 0.1371], ["O", 0.0687, 0.0536, 0.0343], ["Ga", 0.1414, 0.5443, 0.159], ["O", 0.9278, 0.7981, 0.3544], ["Ga", 0.5301, 0.3389, 0.8599], ["Ga", 0.0078, 0.6609, 0.3913], ["Ga", 0.1044, 0.0029, 0.6688], ["Ga", 0.3579, 0.5865, 0.8425], ["O", 0.6962, 0.6209, 0.7455], ["O", 0.5519, 0.949, 0.1331], ["O", 0.4957, 0.0996, 0.2973], ["O", 0.6926, 0.8876, 0.2918], ["Ga", 0.1653, 0.7559, 0.9834], ["Y", 0.0082, 0.2494, 0.7108], ["O", 0.0861, 0.9147, 0.2307], ["Ga", 0.2392, 0.0133, 0.4178], ["Ga", 0.4888, 0.8961, 0.5999], ["O", 0.4627, 0.7013, 0.8546]]}, "run_times": ["r²SCAN and HSE06 on the channel's crystal in our DFT code (8 atoms): 46 s on 16 vCPUs (Intel Xeon).", "melt, quench and vibrations of the glass with PET-MAD, 6 runs (115 atoms): 2,493 to 2,581 s each on 4 vCPUs (AMD EPYC).", "r²SCAN relaxation of the glass in our DFT code, 6 runs (115 atoms): 159 to 598 s each on 16 vCPUs (AMD EPYC, Intel Xeon).", "levels of the glass in our DFT code, once with HSE06 and twice with dielectric-dependent PBE0, 6 runs (115 atoms): 374 to 650 s each on 16 vCPUs (AMD EPYC).", "melt and quench of the insulator on the channel with PET-MAD, 10 runs (250 atoms): 630 to 1,805 s each on 16 vCPUs (AMD EPYC, Intel Xeon).", "r²SCAN relaxation of the stack in our DFT code, 10 runs (250 atoms): 332 to 752 s each on 16 vCPUs (AMD EPYC, Intel Xeon)."]}